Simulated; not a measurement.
{"material": "Pm-3m NiAl(110) on Fd-3m LaPt₂(110)", "family": "joints between two conductors", "design": {"substrate": "LaPt2", "film": "NiAl", "fit": 1}, "method": "One abrupt interface between two stoichiometric slabs in vacuum, at 0 K, with the film strained to the substrate. Indices are on the axes of each space group's standard setting. Each crystal was relaxed beforehand in r²SCAN+rVV10 in VASP. The learned potential PET-MAD ranked its faces and endings, and with D3 chose the arrangement, and but for magnetic metals and some other magnets set the film's thinning and inner displacements and each slab's far face, which DFT holds as they are. r²SCAN+rVV10 in our DFT code (PAW, 480 eV, dipole correction) relaxed up to 6 Å on each side of the interface, and the same atoms of each slab alone, for up to three pairs of endings. The values are those of the pair with the highest work of separation less the cost of its two cuts, which is the potential's less what the bare slabs gain in DFT.", "check_against_measurements": {"summary": "The works were compared with published values for 30 pairs. The 6 pairs of solid elements, whose values rest on estimated surface energies, were 0.27 J/m² off (root mean square), but the 24 of a metal on a carbide, nitride or boride, mostly measured as liquid drops and then raised by 28% (the median by which the solid metals' calculated surface energies exceed their liquids' measured surface tensions), were 1.3 J/m² too high on average, and their differences hardly beat predicting none (1.15 against 1.26 J/m²). The work functions of 41 faces, nearly all of elements, were 0.31 eV off, and 0.11 eV too low on average. Works between other compounds, and the distance, are unchecked. About a fifth of the library was added after this comparison: most of its magnets, ordered alloys and semimetals, every crystal of over 24 atoms, and those with Pr, Nd or a noble gas.", "properties": {"work of separation": {"bar": "missed, with an error in a change of 1.18 J/m², against a bar of 0.45 and 1.44 for predicting no change", "least_change_taken_as_resolved": "1.45 J/m²"}, "contact potential": {"bar": "missed, with an error in a change of 0.41 eV, against a bar of 0.30 and 0.82 for predicting no change", "least_change_taken_as_resolved": "0.45 eV"}}}, "warnings": ["Nothing tests how far the two crystals would react in time, or whether this interface could be grown. Other faces, endings or oxygen contents can give very different values."], "caution": "Some of these results are doubtful; see the notes after them.", "substrate": {"formula": "LaPt2", "space_group": "Fd-3m", "lattice_lengths_A": [7.801, 7.801, 7.801], "face": "(110)", "cells_in_the_ending": 1, "outer_planes_before_relaxing": "Pt₂, La₂Pt₂ at 1.4 Å, Pt₂ at 2.8 Å", "on_the_relaxed_bare_face": "each element's outermost atom lies at a depth of 0.0 Å for La and 0.3 Å for Pt", "bare_work_function_eV": 3.38}, "film": {"formula": "NiAl", "space_group": "Pm-3m", "lattice_lengths_A": [2.857, 2.857, 2.857], "face": "(110)", "cells_in_the_ending": 1, "outer_planes_before_relaxing": "NiAl, NiAl at 2.0 Å", "on_the_relaxed_bare_face": "each element's outermost atom lies at a depth of 0.0 Å for Al and 0.3 Å for Ni", "note": "The lattice lengths are the unstrained crystal's, and the bare levels the strained film's.", "bare_work_function_eV": 4.8}, "fit": "4 cells of NiAl(110) on 1 of LaPt₂(110), with [001] along [1-10], in 43.0 Å² and 78 atoms; the film is strained by −3.5% and −3.5% in the plane and +2.0% along its normal", "values": {"work_of_separation_J_per_m2": 3.0, "shortest_distance_across_A": 2.56, "contact_potential_eV": 1.42}, "standard_errors": {}, "definitions": {"work_of_separation_J_per_m2": "The energy to part the interface into two relaxed slabs, with the film still strained.", "shortest_distance_across_A": "The shortest distance between an atom of the substrate and one of the film.", "contact_potential_eV": "The film's work function less the substrate's, on the bare faces that join."}, "search": ["the learned potential PET-MAD, with D3's dispersion, relaxed 30 placings of 3 pairs of endings, and has a work of separation of 3.13 J/m² for this one", "LaPt₂ ends, before relaxing and in one cell of its face, in Pt₂, La₂Pt₂ at 1.4 Å, Pt₂ at 2.8 Å", "NiAl ends, before relaxing and in one cell of its face, in NiAl, NiAl at 2.0 Å"], "other_endings": ["in the same DFT with LaPt₂ ending in Pt, La₂Pt₂ at 1.4 Å, Pt₂ at 2.8 Å (the cut goes through a plane of Pt₂, and leaves it partly filled, with Pt), which ranks 0.48 J/m² behind: contact potential +1.05 eV and work of separation 2.47 J/m², with a bare work function of 3.75 eV for LaPt₂ and Al–Pt nearest across (its joined cell's furthest atom, of Al, moved 0.60 Å)", "in the same DFT with LaPt₂ ending in La₂Pt₂, Pt₂ at 1.4 Å, La₂Pt₂ at 2.8 Å, which ranks 0.81 J/m² behind: contact potential +2.06 eV and work of separation 2.20 J/m², with a bare work function of 2.74 eV for LaPt₂ and Al–Pt nearest across (its joined cell's furthest atom, of Al, moved 0.32 Å)"], "bonding": "shortest distance across 2.56 Å (Al–Pt, the film's atom first); contacts within 1.17 times their covalent radii and 0.7 Å of both atoms' shortest: Al–Pt 18.6 per nm² at 2.56–2.87 Å, Ni–Pt 9.3 per nm² at 2.58–2.59 Å, Al–La 4.6 per nm² at 3.17 Å", "structure": {"cell_A": [[5.516, 0.0, 0.0], [0.0, 7.801, 0.0], [0.0, 0.0, 38.4]], "symbols": "La La Pt Pt Pt Pt La La Pt Pt Pt Pt La La Pt Pt Pt Pt La La Pt Pt Pt Pt La La Pt Pt Pt Pt Ni Al Ni Al Ni Al Ni Al Ni Al Ni Al Ni Al Ni Al Ni Al Ni Al Ni Al Ni Al Ni Al Ni Al Ni Al Ni Al Ni Al Ni Al Ni Al Ni Al Ni Al Ni Al Ni Al Ni Al", "substrate_atoms": 30, "positions_from_the_learned_potential_A": [[0.0, 2.16, 6.87], [2.75, 7.6, 6.88], [4.14, 4.87, 7.39], [1.38, 4.88, 7.39], [2.76, 2.64, 8.04], [5.52, 7.11, 8.04], [2.76, 5.9, 9.83], [0.01, 3.84, 9.83], [1.39, 0.97, 9.69], [4.14, 0.98, 9.68], [0.0, 6.85, 11.1], [2.76, 2.9, 11.11], [0.0, 1.95, 12.48], [2.76, 0.0, 12.48], [4.14, 4.88, 12.48], [1.38, 4.88, 12.48], [2.76, 2.93, 13.86], [0.0, 6.83, 13.86], [2.75, 5.88, 15.31], [5.51, 3.87, 15.31], [1.38, 0.98, 15.25], [4.14, 0.97, 15.25], [0.0, 6.81, 16.56], [2.75, 2.94, 16.56], [0.0, 2.13, 18.27], [2.76, 7.61, 18.27], [4.14, 4.88, 18.07], [1.38, 4.87, 18.08], [2.77, 2.69, 19.19], [0.01, 7.06, 19.18], [1.39, 4.88, 31.34], [2.76, 6.83, 31.53], [1.39, 6.82, 29.34], [2.76, 4.87, 29.38], [1.39, 4.87, 27.32], [2.76, 6.82, 27.31], [1.38, 6.82, 25.28], [2.76, 4.87, 25.22], [1.39, 4.87, 23.08], [2.76, 6.82, 23.27], [1.46, 6.78, 21.31], [2.76, 4.86, 20.63], [1.39, 0.98, 31.34], [2.76, 2.93, 31.53], [1.39, 2.92, 29.34], [2.76, 0.97, 29.38], [1.39, 0.97, 27.32], [2.76, 2.92, 27.31], [1.39, 2.93, 25.28], [2.77, 0.97, 25.29], [1.39, 0.97, 23.25], [2.76, 2.93, 23.24], [1.31, 2.96, 21.31], [2.76, 1.04, 21.17], [4.14, 4.88, 31.34], [0.01, 6.83, 31.53], [4.14, 6.82, 29.34], [0.01, 4.87, 29.38], [4.14, 4.87, 27.32], [0.01, 6.82, 27.31], [4.15, 6.82, 25.28], [0.01, 4.87, 25.22], [4.14, 4.87, 23.09], [0.01, 6.81, 23.24], [4.07, 6.78, 21.31], [0.01, 4.88, 20.61], [4.14, 0.98, 31.34], [0.01, 2.93, 31.53], [4.14, 2.92, 29.34], [0.01, 0.97, 29.38], [4.14, 0.97, 27.32], [0.01, 2.92, 27.31], [4.14, 2.93, 25.28], [0.01, 0.97, 25.29], [4.14, 0.97, 23.25], [0.01, 2.93, 23.27], [4.22, 2.96, 21.31], [0.01, 0.91, 21.17]], "relaxed_positions_A": [[0.0, 2.16, 6.87], [2.75, 7.6, 6.88], [4.14, 4.87, 7.39], [1.38, 4.88, 7.39], [2.76, 2.64, 8.04], [5.52, 7.11, 8.04], [2.76, 5.9, 9.83], [0.01, 3.84, 9.83], [1.39, 0.97, 9.69], [4.14, 0.98, 9.68], [0.0, 6.85, 11.1], [2.76, 2.9, 11.11], [0.0, 1.95, 12.48], [2.76, 0.0, 12.48], [4.14, 4.88, 12.48], [1.38, 4.88, 12.48], [2.76, 2.93, 13.86], [0.0, 6.83, 13.86], [2.76, 5.87, 15.29], [5.52, 3.88, 15.3], [1.38, 0.98, 15.24], [4.14, 0.97, 15.24], [0.0, 6.79, 16.55], [2.76, 2.96, 16.55], [0.0, 2.12, 18.22], [2.76, 7.63, 18.22], [4.14, 4.87, 18.1], [1.38, 4.87, 18.11], [2.76, 2.7, 19.2], [0.0, 7.05, 19.2], [1.38, 4.87, 31.38], [2.76, 6.83, 31.57], [1.38, 6.82, 29.38], [2.76, 4.87, 29.42], [1.38, 4.87, 27.37], [2.76, 6.82, 27.36], [1.38, 6.82, 25.3], [2.76, 4.87, 25.25], [1.38, 4.87, 23.08], [2.76, 6.82, 23.29], [1.46, 6.78, 21.32], [2.76, 4.86, 20.63], [1.38, 0.97, 31.38], [2.76, 2.93, 31.57], [1.38, 2.92, 29.38], [2.76, 0.97, 29.42], [1.38, 0.97, 27.37], [2.76, 2.92, 27.36], [1.39, 2.93, 25.3], [2.76, 0.97, 25.3], [1.38, 0.97, 23.24], [2.76, 2.94, 23.25], [1.31, 2.96, 21.32], [2.76, 1.03, 21.15], [4.14, 4.87, 31.38], [0.01, 6.83, 31.57], [4.14, 6.82, 29.38], [0.0, 4.87, 29.42], [4.14, 4.87, 27.37], [0.0, 6.82, 27.36], [4.14, 6.82, 25.3], [0.01, 4.87, 25.25], [4.14, 4.87, 23.08], [0.01, 6.81, 23.25], [4.07, 6.78, 21.32], [0.0, 4.89, 20.62], [4.14, 0.97, 31.38], [0.01, 2.93, 31.57], [4.14, 2.92, 29.38], [0.0, 0.97, 29.42], [4.14, 0.97, 27.37], [0.0, 2.92, 27.36], [4.14, 2.93, 25.3], [0.01, 0.97, 25.3], [4.14, 0.97, 23.24], [0.0, 2.93, 23.29], [4.22, 2.96, 21.32], [0.01, 0.92, 21.15]], "largest_force_eV_per_A": 0.012}, "notes_on_the_results": {"warnings": ["Alone, the slab of LaPt₂ has rearranged, moving an atom of La by 1.7 Å. Its bare levels are that slab's, and the work is measured against it."]}, "run_times": ["structure search with the learned potential PET-MAD and D3 (78 atoms): 223 s on 16 vCPUs (AMD EPYC).", "r²SCAN+rVV10 relaxation of a slab in our DFT code, 7 runs (30 to 78 atoms): 44 to 201 s each on 16 vCPUs (AMD EPYC, Intel Xeon).", "r²SCAN+rVV10 single point of a slab in our DFT code, 6 runs (30 to 78 atoms): 39 to 330 s each on 16 vCPUs (AMD EPYC, Intel Xeon).", "r²SCAN+rVV10 single point of a slab in our DFT code (30 atoms): 180 s on 16 vCPUs (Intel Xeon)."]}